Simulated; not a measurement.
{"formula": "SrCd(OH)2Cl2", "space_group": "P3m1", "property": "electric field gradients and quadrupole couplings", "method": {"name": "r²SCAN+rVV10", "program": "dft", "known_error": "In our tests on 74 crystals, 83 quadrupole couplings of various elements lay typically 10% from the measured ones, and within 25% four times in five, though small ones can be far off."}, "notes": ["The gradients are for atoms at rest. Vzz is the tensor's principal value of largest size. A coupling is the size of eQVzz/h, for the isotope's tabulated quadrupole moment Q (Stone, IAEA, INDC(NDS)-0833, 2021). A site's number counts its element's sites in the structure's order.", "Our tests had no ²H. Where water or a CH₃, NH₃ or NH₄ group turns, a measured coupling is an average, and can be far smaller.", "The remaining notes are on the crystal's structure and ground state.", "The gap in r²SCAN+rVV10 is typically 20 to 30% too narrow, by our tests."], "structure": {"cell": {"a": 3.91, "c": 9.817}, "sites": [["Sr", "1a", 0, 0, 0], ["Cd", "1b", "1/3", "2/3", 0.4963], ["O", "1c", "2/3", "1/3", 0.0818], ["O", "1c", "2/3", "1/3", 0.5569], ["H", "1c", "2/3", "1/3", 0.1803], ["H", "1c", "2/3", "1/3", 0.6556], ["Cl", "1a", 0, 0, 0.3276], ["Cl", "1b", "1/3", "2/3", 0.8037]], "relaxed_in": "r²SCAN+rVV10", "starting_structure": "a calculated one from the Open Quantum Materials Database"}, "values": {"sites": {"Sr": {"Vzz_1e21_V_per_m2": 6.82, "asymmetry": 0.0, "isotope": "87Sr", "quadrupole_coupling_size_MHz": 50.3, "highest_NQR_line_MHz": 8.38}, "Cd": {"Vzz_1e21_V_per_m2": 9.56, "asymmetry": 0.0}, "O1": {"Vzz_1e21_V_per_m2": 12.4, "asymmetry": 0.0, "isotope": "17O", "quadrupole_coupling_size_MHz": 7.69, "highest_NQR_line_MHz": 2.31}, "O2": {"Vzz_1e21_V_per_m2": 8.86, "asymmetry": 0.0, "isotope": "17O", "quadrupole_coupling_size_MHz": 5.49, "highest_NQR_line_MHz": 1.65}, "H1": {"Vzz_1e21_V_per_m2": 4.32, "asymmetry": 0.0, "isotope": "2H", "quadrupole_coupling_size_MHz": 0.299, "highest_NQR_line_MHz": 0.224}, "H2": {"Vzz_1e21_V_per_m2": 4.21, "asymmetry": 0.0, "isotope": "2H", "quadrupole_coupling_size_MHz": 0.291, "highest_NQR_line_MHz": 0.218}, "Cl1": {"Vzz_1e21_V_per_m2": 0.175, "asymmetry": 0.0, "Vzz_axis": "along c", "isotope": "35Cl", "quadrupole_coupling_size_MHz": 0.345, "highest_NQR_line_MHz": 0.173}, "Cl2": {"Vzz_1e21_V_per_m2": 2.8, "asymmetry": 0.0, "Vzz_axis": "along c", "isotope": "35Cl", "quadrupole_coupling_size_MHz": 5.53, "highest_NQR_line_MHz": 2.77}}}, "ground_state": {"method": "r²SCAN+rVV10", "program": "dft", "energy_above_hull_meV_per_atom": 34, "magnetic_order": "none"}, "notes_on_the_results": {"notes": ["By Löwdin's projections, Cl1's p orbital along the axis of Vzz holds 1.86 electrons, and the two across it 1.89 each on average; Cl2's p orbital along the axis of Vzz holds 1.83 electrons, and the two across it 1.85 each on average. These counts move charge from anions to cations, so they compare only between sites with like neighbours, and to about 0.03 electron. In our tests an imbalance of under 0.2 electron followed the gradient poorly."]}, "run_times": {"this_property": ["r²SCAN+rVV10 single point with electric field gradients (8 atoms, 400 k-points): 21 s on 4 vCPUs (Intel Xeon).", "r²SCAN+rVV10 single point (8 atoms, 400 k-points): 35 s on 4 vCPUs (Intel Xeon).", "Together these used 3.7 vCPU-minutes."]}}